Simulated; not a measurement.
{"formula": "MgO", "crystal": "MgO", "space_group": "Fm-3m", "property": "how much a point defect lowers the lattice thermal conductivity", "of": {"defect": "Zr on Mg's site", "site": "4a (0, 0, 0)", "charge": 2, "unpaired_electrons": 0, "guest's_distance_from_that_site_in_r²SCAN_Å": 0.0, "masses_amu": {"Zr": 91.2, "Mg": 24.3}, "1e20_per_cm3_as_percent_of_the_atoms": 0.092}, "series": ["Defects on Mg's site in MgO, at a charge of +2, as scatterers of heat", "Zr on Mg's site in MgO, at each charge, as a scatterer of heat", "Zr on Mg's site in different crystals, at a charge of +2, as a scatterer of heat"], "method": {"programs": "VASP 6.6.1 for the forces, phono3py 4.13 for three-phonon scattering and the Boltzmann equation, FourPhonon 1.3 for four-phonon scattering, and our own scripts for the sum over the three lowest branches, isotope scattering (by Tamura's formula), relaxations, force constants and T-matrix", "steps": ["The defect's spin and starting structure were taken from a separate search of ours in VASP, among several structures. By that search's energies in r²SCAN, set against HSE06's band edges, this is its stable charge for Fermi levels from 0 to 4.95 eV above the valence-band top, in a gap of 6.54 eV.", "It was relaxed in r²SCAN in supercells of 64 and 216 sites, and from r²SCAN's structure in HSE06 and in PBEsol in 64, each at that method's own lattice constants, in a uniform background charge. Since one k-point can distort a defect in the small supercell, r²SCAN relaxed it there with 4 symmetric ones, and the force that one alone then leaves was taken out of the other two methods' relaxations. Its distances and stretching constants are given for the large supercell in r²SCAN, and for the small one in the other two.", "In each of those, force constants were calculated for the guest and its first neighbours, and for any far-moved or spin-bearing atoms and their neighbours, by moves of ±0.02 Å, with symmetry used for equivalent atoms. In r²SCAN's small supercell that was done for the nearest 19 atoms, out to about the second neighbours, and every method takes the outer ones' part from there. HSE06 and PBEsol take the change from the small supercell to the large one from r²SCAN. Further out, to about 8 Å, the change in the force constants comes from the defect's strain and the pure crystal's third-order constants.", "Each phonon's rate of scattering is the T-matrix's, which holds to all orders for one defect in an endless crystal (after Mingo and others, 2010). It's averaged over the defect's orientations, multiplied by the concentration, and added to the phonon's other rates. A rate that is given for a frequency is a weighted mean over the phonons within about 12% of it, each scaled to it as the fourth power (or within about 20% and as the square, for the pure crystal's). So near a sharp resonance it can be far from the rate at that very frequency. Mass and bonds interfere, so their separate parts don't add up to the whole. A resonance here is a frequency at which one scattering channel's phase shift rises through an odd multiple of π/2, where that channel scatters as strongly as it can. It may be sharp or very broad, and is counted only if the shift goes on by at least 0.1π before it falls back. The shifts are found with the crystal's spectrum smoothed over about 0.2% of its highest frequency, so a resonance that needs a sharper feature of that spectrum, such as a flat band's edge, isn't counted. In 200 tests on coarser grids of frequencies and wavevectors, 96% gave the same result within 3%. In the others the lowest resonance moved by up to 60%, or was found on only one grid.", "The pure crystal was relaxed in each method, at 0 K and with no thermal expansion. HSE06's was relaxed in r²SCAN with the hybrid's change in the forces and stress added, as found in a supercell of 64 atoms.", "Its harmonic force constants come from moving each atom by ±0.02 Å, in r²SCAN in a supercell of 216 atoms. HSE06's and PBEsol's are those, plus the method's own difference from r²SCAN in 64 atoms. Each supercell has one k-point, away from Γ, and a cutoff of 420 eV. The dipoles' long-range part has VASP's Born charges in PBEsol, and the electronic permittivity in r²SCAN from our DFT code. It's multiplied by 1.01 in HSE06 and 0.92 in PBEsol, as fitted to their distant force constants.", "Its third- and fourth-order constants were fitted to the forces in small, randomly shaken supercells, in r²SCAN and in PBEsol. HSE06 has no fit of its own. It takes r²SCAN's, with the third order multiplied by 0.98, the ratio of the two methods' cubic forces in one shaken supercell.", "The conductivity is the lattice's alone, with three-phonon, four-phonon and natural isotope scattering, and is a mean over directions unless one is named. Relaxation times were summed over a mesh of 29,791 wavevectors, except in the three lowest branches, which our own script summed over 6,000 distinct ones that crowd towards Γ. There the three- and four-phonon rates are interpolated, with the three-phonon ones near Γ calculated on meshes two and four times as fine. For longer waves than were calculated, both are taken to fall as the square of the frequency. What the full solution of the Boltzmann equation adds to the relaxation times' result was taken from a mesh of 9,261 wavevectors, and the tunnelling between branches was added."], "known_error": "This method missed our pass mark against measurements at 300 K. For 11 impurities that give few free carriers, r²SCAN's added thermal resistivity is typically off by a factor of 1.6, either way, where the mark was 1.5. The worst three are off by 2.5 to 3, and the conductivity itself typically by 22%. Of 21 pairs of their samples that differ clearly, 15 are in the right order. A twelfth impurity gave no result. No oxide is in that check. It's much worse for dopants that give free carriers. For five in Si, 3C-SiC and GaN, the measured added resistivity is typically four times r²SCAN's, and can be far more, probably because the carriers' own scattering is left out. So these values aren't those of a crystal with that many free carriers. The change in the force constants is cut off beyond the nearest atoms, in every method alike. Against r²SCAN's own forces for a frozen sound wave, on ten dopants, that put the bonds' part of the scattering off by about 10% in the middle of the acoustic band, and by a typical factor of 1.5 (2.7 at worst) at the lowest frequencies tested, either way. Against published calculations of 12 defects, r²SCAN's added resistivity is within 40% for nine. For three shallow dopants it's about two to four times smaller than theirs, which we haven't explained."}, "results": {"r²SCAN": {"mean_conductivity_at_300_K_without_free_carriers_W_per_m_K": {"pure": 50.4, "1e17 per cm³": 50.3, "1e18 per cm³": 50.1, "1e19 per cm³": 47.9, "1e20 per cm³": 36.3, "1e21 per cm³": 16.7}, "defects_per_cm3_that_lower_it_by": {"a tenth": 2.3e+19, "half": 3.5e+20}, "with_1e20_defects_per_cm3": {"fall_at_300_K_percent": 28, "added_thermal_resistivity_at_300_K_m_K_per_kW": 7.7, "conductivity_at_300_K_with_part_of_the_scattering_W_per_m_K": {"the change of mass alone": 41.4, "the change of the bonds alone": 42.3}, "other_conductivities_W_per_m_K": {"at 200 K": {"pure": 81.8, "with_defects": 51.6}, "at 400 K": {"pure": 36.0, "with_defects": 28.2}, "at 600 K": {"pure": 22.3, "with_defects": 19.0}, "with boundaries that limit free paths to 20 nm, at 300 K": {"pure": 19.7, "with_defects": 15.8}, "with boundaries that limit free paths to 100 nm, at 300 K": {"pure": 32.9, "with_defects": 23.9}, "with boundaries that limit free paths to 1000 nm, at 300 K": {"pure": 44.2, "with_defects": 31.2}}, "below_which_half_of_the_heat_is_carried_by_relaxation_times_at_300_K": {"frequency_THz": {"pure": 6.9}, "free_path_nm": {"pure": 33}}, "mean_scattering_rates_of_phonons_at_300_K_per_ns": {"2 THz": {"by_the_defects": 0.65, "by_their_mass_alone": 0.95, "by_their_bonds_alone": 0.058, "in_the_pure_crystal": 55}, "3 THz": {"by_the_defects": 4.1, "by_their_mass_alone": 8.8, "by_their_bonds_alone": 0.49, "in_the_pure_crystal": 140}, "4 THz": {"by_the_defects": 27, "by_their_mass_alone": 89, "by_their_bonds_alone": 1.8, "in_the_pure_crystal": 300}, "6 THz": {"by_the_defects": 180, "by_their_mass_alone": 110, "by_their_bonds_alone": 11, "in_the_pure_crystal": 330}, "8 THz": {"by_the_defects": 100, "by_their_mass_alone": 32, "by_their_bonds_alone": 88, "in_the_pure_crystal": 370}, "12 THz": {"by_the_defects": 190, "by_their_mass_alone": 20, "by_their_bonds_alone": 190, "in_the_pure_crystal": 540}}}, "lowest_resonance": {"frequency_THz": 5.5}, "the_guest's_neighbours": [{"to": "6 O", "distance_Å": 2.09, "stretching_constant_eV_per_Å2": 7.3}], "Mg's_neighbours_in_the_pure_crystal": [{"to": "6 O", "distance_Å": 2.1, "stretching_constant_eV_per_Å2": 1.4}], "principal_stiffnesses_against_moving_that_atom_alone_eV_per_Å2": {"Zr": [28.2, 28.2, 28.2], "Mg in the pure crystal": [12.3, 12.3, 12.3]}}, "HSE06": {"mean_conductivity_at_300_K_without_free_carriers_W_per_m_K": {"pure": 51.2, "1e17 per cm³": 51.2, "1e18 per cm³": 51.0, "1e19 per cm³": 48.7, "1e20 per cm³": 36.8, "1e21 per cm³": 16.8}, "defects_per_cm3_that_lower_it_by": {"a tenth": 2.3e+19, "half": 3.4e+20}, "with_1e20_defects_per_cm3": {"fall_at_300_K_percent": 28, "added_thermal_resistivity_at_300_K_m_K_per_kW": 7.7, "conductivity_at_300_K_with_part_of_the_scattering_W_per_m_K": {"the change of mass alone": 42.1, "the change of the bonds alone": 42.7}, "other_conductivities_W_per_m_K": {"at 200 K": {"pure": 83.3, "with_defects": 52.3}, "at 400 K": {"pure": 36.7, "with_defects": 28.6}, "at 600 K": {"pure": 22.6, "with_defects": 19.3}, "with boundaries that limit free paths to 20 nm, at 300 K": {"pure": 19.8, "with_defects": 15.8}, "with boundaries that limit free paths to 100 nm, at 300 K": {"pure": 33.2, "with_defects": 23.9}, "with boundaries that limit free paths to 1000 nm, at 300 K": {"pure": 44.8, "with_defects": 31.4}}, "below_which_half_of_the_heat_is_carried_by_relaxation_times_at_300_K": {"frequency_THz": {"pure": 6.8}, "free_path_nm": {"pure": 34}}, "mean_scattering_rates_of_phonons_at_300_K_per_ns": {"2 THz": {"by_the_defects": 0.69, "by_their_mass_alone": 0.98, "by_their_bonds_alone": 0.083, "in_the_pure_crystal": 53}, "3 THz": {"by_the_defects": 4.4, "by_their_mass_alone": 9.1, "by_their_bonds_alone": 0.66, "in_the_pure_crystal": 130}, "4 THz": {"by_the_defects": 28, "by_their_mass_alone": 93, "by_their_bonds_alone": 2.2, "in_the_pure_crystal": 290}, "6 THz": {"by_the_defects": 180, "by_their_mass_alone": 110, "by_their_bonds_alone": 12, "in_the_pure_crystal": 330}, "8 THz": {"by_the_defects": 110, "by_their_mass_alone": 31, "by_their_bonds_alone": 95, "in_the_pure_crystal": 370}, "12 THz": {"by_the_defects": 200, "by_their_mass_alone": 20, "by_their_bonds_alone": 200, "in_the_pure_crystal": 540}}}, "lowest_resonance": {"frequency_THz": 5.5}, "the_guest's_neighbours": [{"to": "6 O", "distance_Å": 2.08, "stretching_constant_eV_per_Å2": 6.8}], "Mg's_neighbours_in_the_pure_crystal": [{"to": "6 O", "distance_Å": 2.1, "stretching_constant_eV_per_Å2": 1.3}], "principal_stiffnesses_against_moving_that_atom_alone_eV_per_Å2": {"Zr": [28.4, 28.4, 28.4], "Mg in the pure crystal": [12.3, 12.3, 12.3]}}, "PBEsol": {"mean_conductivity_at_300_K_without_free_carriers_W_per_m_K": {"pure": 50.5, "1e17 per cm³": 50.5, "1e18 per cm³": 50.3, "1e19 per cm³": 48.0, "1e20 per cm³": 35.8, "1e21 per cm³": 15.8}, "defects_per_cm3_that_lower_it_by": {"a tenth": 2.2e+19, "half": 3.1e+20}, "with_1e20_defects_per_cm3": {"fall_at_300_K_percent": 29, "added_thermal_resistivity_at_300_K_m_K_per_kW": 8.2, "conductivity_at_300_K_with_part_of_the_scattering_W_per_m_K": {"the change of mass alone": 41.5, "the change of the bonds alone": 41.7}, "other_conductivities_W_per_m_K": {"at 200 K": {"pure": 81.1, "with_defects": 49.9}, "at 400 K": {"pure": 36.2, "with_defects": 27.9}, "at 600 K": {"pure": 22.3, "with_defects": 18.9}, "with boundaries that limit free paths to 20 nm, at 300 K": {"pure": 20.0, "with_defects": 15.9}, "with boundaries that limit free paths to 100 nm, at 300 K": {"pure": 33.5, "with_defects": 24.0}, "with boundaries that limit free paths to 1000 nm, at 300 K": {"pure": 44.8, "with_defects": 31.0}}, "below_which_half_of_the_heat_is_carried_by_relaxation_times_at_300_K": {"frequency_THz": {"pure": 6.9}, "free_path_nm": {"pure": 30}}, "mean_scattering_rates_of_phonons_at_300_K_per_ns": {"2 THz": {"by_the_defects": 0.79, "by_their_mass_alone": 1.1, "by_their_bonds_alone": 0.086, "in_the_pure_crystal": 55}, "3 THz": {"by_the_defects": 5.4, "by_their_mass_alone": 10, "by_their_bonds_alone": 0.61, "in_the_pure_crystal": 150}, "4 THz": {"by_the_defects": 40, "by_their_mass_alone": 110, "by_their_bonds_alone": 2.0, "in_the_pure_crystal": 290}, "6 THz": {"by_the_defects": 160, "by_their_mass_alone": 95, "by_their_bonds_alone": 13, "in_the_pure_crystal": 310}, "8 THz": {"by_the_defects": 100, "by_their_mass_alone": 28, "by_their_bonds_alone": 98, "in_the_pure_crystal": 350}, "12 THz": {"by_the_defects": 200, "by_their_mass_alone": 19, "by_their_bonds_alone": 200, "in_the_pure_crystal": 550}}}, "lowest_resonance": {"frequency_THz": 5.3}, "the_guest's_neighbours": [{"to": "6 O", "distance_Å": 2.09, "stretching_constant_eV_per_Å2": 6.6}], "Mg's_neighbours_in_the_pure_crystal": [{"to": "6 O", "distance_Å": 2.1, "stretching_constant_eV_per_Å2": 1.3}], "principal_stiffnesses_against_moving_that_atom_alone_eV_per_Å2": {"Zr": [26.7, 26.7, 26.7], "Mg in the pure crystal": [11.8, 11.8, 11.8]}}}, "agreement": "At 300 K, 1e20 of these defects per cm³ lower the mean conductivity by 28% in r²SCAN, 28% in HSE06 and 29% in PBEsol. So the methods agree closely on the added resistivity, whose largest value is 1.07 times the smallest. Beside that of the Mg that it replaces, the guest's mean stiffness is 128% higher in r²SCAN, 132% higher in HSE06 and 127% higher in PBEsol. In every method the changes of mass and of the bonds scatter about equally. The lowest resonance is at 5.5 THz in r²SCAN, 5.5 THz in HSE06 and 5.3 THz in PBEsol.", "structure": {"host": {"cell_in_Å": {"r²SCAN": {"a": 4.193}, "HSE06": {"a": 4.197}, "PBEsol": {"a": 4.208}}, "sites_in_r²SCAN": [["Mg", "4a", 0.0, 0.0, 0.0], ["O", "4b", 0.5, 0.5, 0.5]], "starting_structure": "a measured one from the Crystallography Open Database"}, "the_guest's_place_in_r²SCAN_as_fractions_of_the_cell": [0.0, 0.0, 0.0], "nearby_atoms_in_r²SCAN_in_Å_from_the_guest_with_x_along_a_and_y_in_the_plane_of_a_and_b": [["Zr", 0.0, 0.0, 0.0], ["O", 0.0, 0.0, 2.09], ["O", 0.0, 2.09, 0.0], ["O", -2.09, 0.0, 0.0], ["O", 2.09, 0.0, 0.0], ["O", 0.0, -2.09, 0.0], ["O", 0.0, 0.0, -2.09], ["Mg", 2.17, 2.17, 0.0], ["Mg", -2.17, -2.17, 0.0], ["Mg", -2.17, 0.0, -2.17], ["Mg", 0.0, 2.17, -2.17], ["Mg", 2.17, 0.0, 2.17], ["Mg", 0.0, -2.17, 2.17], ["Mg", 2.17, -2.17, 0.0], ["Mg", 0.0, -2.17, -2.17], ["Mg", 2.17, 0.0, -2.17], ["Mg", -2.17, 2.17, 0.0], ["Mg", -2.17, 0.0, 2.17], ["Mg", 0.0, 2.17, 2.17]]}, "notes": {"on all the methods": ["These values are for this defect alone, spread at random, with no clusters or precipitates. The higher concentrations may be far more than the crystal can dissolve.", "A charged defect comes with free carriers or with other defects that balance its charge, and their own scattering is left out, as is any heat that carriers conduct. For a shallow dopant, the free carriers can scatter more than the dopant does.", "The charge's pull on the ions is included only within the supercell. In 16 tests in r²SCAN, carrying it on to 11 Å by Coulomb's law typically raised the added resistivity by about 10% (from −4 to +21%), so it's probably a little low here, unless other charges screen that pull. The rates at the lowest frequencies typically rose by half, and at most nearly threefold, while some others fell. In 56 more tests it moved the lowest resonance by over 10% in about a tenth, and at most by a factor of two.", "Spin–orbit coupling is left out.", "In r²SCAN, the added resistivity at 1e20 per cm³ changes by 0.8% without the finest mesh of wavevectors, by relaxation times, and by 1% if the second neighbours' own force constants come from the strain alone.", "The pure crystal's own force constants and scattering rates were calculated once beforehand, in 138 core-hours, which the runs below leave out.", "VASP prints its BRMIX warning once in a charged cell's first, rough run, since that starts from neutral atoms' density. That one is harmless."]}, "run_times": ["r²SCAN relaxation in VASP, 2 runs (64 to 216 atoms): 218 to 1,012 s each on 32 vCPUs (AMD EPYC).", "r²SCAN relaxation in VASP (64 atoms): 49 s on 16 vCPUs (AMD EPYC).", "r²SCAN force constants in VASP (64 atoms): 527 s on 16 vCPUs (Intel Xeon).", "the change in the force constants, and the supercell's stability, 4 runs: 1 to 2 s each on 4 vCPUs (Intel Xeon).", "r²SCAN force constants in VASP (216 atoms): 3,062 s on 32 vCPUs (AMD EPYC).", "the T-matrix, and the Boltzmann equation in phono3py, 3 runs: 314 to 483 s each on 16 vCPUs (AMD EPYC, Intel Xeon).", "the scattering's phase shifts, for any resonances, 3 runs: 70 to 80 s each on 16 vCPUs (AMD EPYC).", "HSE06 relaxation in VASP (64 atoms): 260 s on 16 vCPUs (Intel Xeon).", "HSE06 force constants in VASP (64 atoms): 672 s on 16 vCPUs (Intel Xeon).", "PBEsol relaxation in VASP (64 atoms): 50 s on 16 vCPUs (Intel Xeon).", "PBEsol force constants in VASP (64 atoms): 169 s on 16 vCPUs (AMD EPYC)."]}